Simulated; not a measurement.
{"formula": "InAl2Sb3", "space_group": "Cc", "property": "Seebeck coefficient against doping and temperature", "of": {"carriers": "electrons"}, "method": {"name": "Boltzmann equation at a constant relaxation time, on HSE06's bands with spin–orbit coupling, as our own script fitted them to its levels and r²SCAN's", "program": "The DFT code and BoltzTraP2 26.3.1"}, "notes": ["BoltzTraP2 interpolated the bands from 680 k-points that symmetry leaves distinct, and misses further points near the edges by about 2 meV.", "Each mass is that of one parabolic band with as many electrons and the same conductivity or Seebeck coefficient.", "The values without an axis are for grains of all orientations side by side. In so low a symmetry the axes are the conductivity's principal ones, which are found anew at each doping and temperature.", "While one sign of carrier conducts, the coefficient depends on how the relaxation time changes with energy, and not on its length. The second set of values has scattering in proportion to the density of states, which in doped crystals missed measurements by more, nearly always falling short, and sometimes had the wrong sign.", "The highest power factor is sought among the dopings of 10¹⁷ to 10²¹ per cm³ that give the coefficient the carriers' own sign, and leave the Fermi level within 0.5 eV of the gap.", "Doping only moves the Fermi level in the static crystal's bands, which is crude at 10²¹ per cm³. Phonon drag and polarons are left out, and whether the crystal can be so doped or so heated isn't calculated.", "The remaining notes are on the crystal's structure and ground state.", "The gap in r²SCAN+rVV10 is typically 20 to 30% too narrow, by our tests.", "With spin–orbit coupling a gap in r²SCAN+rVV10 is usually too narrow, so it needn't be nearer the real one than the gap without."], "caution": "Some of these results are doubtful; see the notes after them.", "structure": {"cell": {"a": 7.675, "b": 13.308, "c": 7.675, "beta": 109.31}, "sites": [["In", "4a", 0, 0.0856, 0], ["Al", "4a", 0.0003, 0.253, 0.5006], ["Al", "4a", 0.0006, 0.4171, 1.0001], ["Sb", "4a", 0.1111, 0.4177, 0.3686], ["Sb", "4a", 0.1311, 0.2583, 0.8701], ["Sb", "4a", 0.1344, 0.0909, 0.3869]], "relaxed_in": "r²SCAN+rVV10", "starting_structure": "a calculated one from the Alexandria database"}, "values": {"net_doping_per_cm3": [1e+18, 1e+19, 1e+20, 1e+21], "seebeck_coefficient_microvolt_per_K": {"300 K": [-473, -280, -122, -48], "600 K": [-593, -396, -215, -88], "900 K": [-665, -468, -277, -120]}, "seebeck_coefficient_with_scattering_by_density_of_states_microvolt_per_K": {"300 K": [-391, -202, -45, -28], "600 K": [-496, -300, -122, -45], "900 K": [-568, -371, -184, -64]}, "seebeck_coefficient_by_axis_microvolt_per_K": {"best conducting": {"300 K": [-472, -279, -124, -47], "600 K": [-596, -400, -219, -89], "900 K": [-669, -472, -281, -122]}, "second": {"300 K": [-478, -286, -126, -45], "600 K": [-594, -398, -214, -85], "900 K": [-663, -466, -274, -117]}, "third": {"300 K": [-469, -274, -113, -51], "600 K": [-586, -389, -209, -92], "900 K": [-661, -464, -275, -121]}}, "conductivity_over_relaxation_time_1e18_per_ohm_m_s": {"300 K": [0.15, 1.5, 13, 81], "600 K": [0.12, 1.2, 11, 80], "900 K": [0.1, 1.0, 9.5, 77]}, "conductivity_over_relaxation_time_by_axis_1e18_per_ohm_m_s": {"best conducting": {"300 K": [0.17, 1.7, 15, 98], "600 K": [0.14, 1.4, 13, 96], "900 K": [0.12, 1.2, 11, 91]}, "second": {"300 K": [0.15, 1.5, 14, 79], "600 K": [0.12, 1.2, 11, 78], "900 K": [0.099, 0.99, 9.5, 74]}, "third": {"300 K": [0.14, 1.4, 12, 67], "600 K": [0.11, 1.0, 9.4, 67], "900 K": [0.085, 0.85, 8.1, 64]}}, "undoped_seebeck_coefficient_microvolt_per_K": {"900 K": -241}, "undoped_seebeck_coefficient_with_scattering_by_density_of_states_microvolt_per_K": {"900 K": 175}, "undoped_seebeck_coefficient_by_axis_microvolt_per_K": {"best conducting": {"900 K": -309}, "second": {"900 K": -246}, "third": {"900 K": -155}}, "undoped_conductivity_over_relaxation_time_1e18_per_ohm_m_s": {"900 K": 0.0021}, "undoped_conductivity_over_relaxation_time_by_axis_1e18_per_ohm_m_s": {"best conducting": {"900 K": 0.0023}, "second": {"900 K": 0.0021}, "third": {"900 K": 0.002}}, "undoped_carriers_of_each_sign_per_cm3": {"900 K": 1.3e+16}, "fermi_level_above_the_conduction_band_bottom_eV": {"300 K": [-0.07, 0.0, 0.08, 0.26], "600 K": [-0.21, -0.09, 0.04, 0.25], "900 K": [-0.39, -0.21, -0.02, 0.23]}, "conductivity_mass_in_electron_masses": {"300 K": [0.19, 0.19, 0.21, 0.35], "600 K": [0.23, 0.23, 0.25, 0.35], "900 K": [0.28, 0.28, 0.3, 0.37]}, "seebeck_mass_in_electron_masses": {"300 K": [0.85, 0.86, 0.99, 1.6], "600 K": [1.1, 1.1, 1.2, 1.6], "900 K": [1.3, 1.3, 1.3, 1.5]}, "highest_power_factor_over_relaxation_time_1e10_W_per_m_K2_s": {"300 K": 20, "600 K": 65, "900 K": 110}, "doping_at_that_power_factor_per_cm3": {"300 K": 1e+20, "600 K": 6e+20, "900 K": 7e+20}, "seebeck_coefficient_at_that_power_factor_microvolt_per_K": {"300 K": -111, "600 K": -113, "900 K": -139}, "gap_of_these_bands_eV": 1.39}, "ground_state": {"method": "r²SCAN+rVV10", "program": "dft", "energy_above_hull_meV_per_atom": 1, "magnetic_order": "none"}, "notes_on_the_results": {"notes": ["The bands are r²SCAN's, corrected by a fit to HSE06's own levels at 50 k-points. Near the edges the fit misses a point that is left out of it by about 11 meV, on average.", "The bands have a gap of 1.39 eV, against a gap of 1.14 eV in r²SCAN with spin–orbit coupling.", "Within 0.3 eV of their bottom, the conduction bands have minima at Γ (one valley), at the zone-boundary point k = (0.5, 0.5, −0.5) (2 valleys, 0.01 eV higher), at the zone-boundary point k = (0, 1, 0) (one valley, 0.01 eV higher), at Γ (one valley, 0.04 eV higher) and further off at other points. Here k is in the reciprocal axes of the conventional cell. Valleys with a barrier of under 15 meV between them count as one.", "The undoped values hang on the gap, and the coefficient above all on the assumption that electrons and holes have the same relaxation time. At 900 K the two sets disagree even in its sign, so the bands alone don't settle it. At 900 K they hold only for a perfect crystal, since a real one's defects can outnumber so few carriers. At 300 and 600 K the gap is too wide for the sums to give them."], "on_the_method": {"known_error": "In our only tests with gaps over 1 eV in r²SCAN, on three oxides and TiCoSb, whose gaps reach 2.2 eV, it fell short of all 14 measured coefficients, typically by a third."}}, "run_times": {"this_property": ["r²SCAN single point, 2 runs (12 atoms): 11 s (3×3×3 k-mesh) and 29 s (5×5×5 k-mesh) on 4 vCPUs (AMD EPYC).", "r²SCAN single point with band energies (12 atoms, 3×3×3 k-mesh, bands at 72 k-points): 20 s on 16 vCPUs (AMD EPYC).", "r²SCAN single point with band energies, 2 runs (12 atoms, 3×3×3 k-mesh): 13 s (bands at 8 k-points) and 20 s (bands at 27 k-points) on 4 vCPUs (AMD EPYC).", "r²SCAN+SOC single point with band energies, 11 runs (12 atoms, 3×3×3 k-mesh): from 21 s (bands at 13 k-points) to 93 s (bands at 87 k-points) on 16 vCPUs (AMD EPYC), summing to 11 min.", "Gaussian-process model of a hybrid's correction to the bands, 4 runs: 3 to 10 s each on 4 vCPUs (AMD EPYC), summing to 27 s.", "HSE06+SOC single point with band energies, 4 runs (12 atoms, 18 k-points, light settings): from 2.2 min (bands at 9 k-points) to 3.6 min (bands at 12 k-points) on 32 vCPUs (AMD EPYC), summing to 11 min.", "BoltzTraP2, band interpolation and Boltzmann transport (12 atoms, 22 bands, 680 irreducible k-points): 35 s on 4 vCPUs (AMD EPYC).", "BoltzTraP2, band interpolation and search for valleys (12 atoms, 22 bands, 680 irreducible k-points): 26 s on 4 vCPUs (AMD EPYC).", "Together these used 9.3 vCPU-hours."]}}